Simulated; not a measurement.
{"formula": "Y2NiSn6", "space_group": "Cmmm", "property": "Bader charges", "method": {"name": "r²SCAN, with Bader's analysis of the density", "program": "our DFT code", "known_error": "In our tests on over 100 crystals, our DFT code's and VASP's mean charges of an element differed by 0.01 e in the median, and by about 0.3 e at most, in perchlorates, where our DFT code's match a calculation with all the electrons."}, "notes": ["Sites are numbered by element in the order of the structure's list, and are given only where an element's atoms differ by 0.05 e or more.", "A Bader charge is not an oxidation state: in a salt it's usually smaller, and in an alloy it also counts how the atoms share the space.", "Our own script averages the atoms' charges, and gives any maximum of the density on a bond between two like atoms of a non-metal or metalloid to those atoms.", "Electrons between the atoms, as in an electride, count as an atom's unless the density has a maximum there.", "The values leave out spin–orbit coupling."], "values": {"mean_charges_e": {"Y": 1.55, "Ni": -0.53, "Sn": -0.43}, "charges_of_unlike_sites_e": {"Sn1": -0.15, "Sn2": -0.14, "Sn3": -1.0}, "mean_basin_volumes_Å3": {"Y": 17.2, "Ni": 15.0, "Sn": 28.1}}, "structure": {"cell": {"a": 4.33, "b": 22.901, "c": 4.396}, "sites": [["Y", "4i", 0, 0.1752, 0], ["Ni", "2c", 0.5, 0, 0.5], ["Sn", "4i", 0, 0.4323, 0], ["Sn", "4j", 0, 0.0684, 0.5], ["Sn", "4j", 0, 0.2932, 0.5]], "relaxed_in": "r²SCAN", "starting_structure": "a calculated one, made by putting other elements into a structure from the Materials Project or the Crystallography Open Database and relaxing it with the learned potential PET-OMat"}, "ground_state": {"method": "r²SCAN", "program": "our DFT code", "energy_above_hull_meV_per_atom": 0, "magnetic_order": "none"}, "run_times": {"this_property": ["Our DFT code, r²SCAN single point with Bader charges (9 atoms, 480 k-points): 45 s on 4 vCPUs (AMD EPYC)."]}}